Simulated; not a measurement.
{"formula": "VNi14Al", "space_group": "P4/mmm", "property": "orbital make-up of the electronic states", "method": {"name": "r²SCAN, with Löwdin's projections of the states", "program": "our DFT code", "known_error": "In our tests on 61 crystals, our DFT code and VASP agreed within 0.05 eV on a centre and 1 point on a share nine times in ten, but another choice of orbitals often changes a share by 10 to 60% of itself, and typically moves a centre by 0.1 eV, or by 0.3 for an early metal's d and 0.7 for a metal's p."}, "notes": ["Our DFT code projects the states on free atoms' orbitals, made orthogonal by Löwdin's method, and our own script averages over energy, so counts and shares are approximate.", "A shell's centre is the mean energy of the middle 80% of its filled states, over all its element's atoms, and its marks are the means around their 10% and 90% points. Its count includes its share of the bonds, so a formally empty shell has one too.", "Energies are from the Fermi level, and states are counted down to −12 eV, or −17 for V 3d and Al 3p. A shell may have gaps between its marks, so its centre is a mean and needn't be a level. Weight in a distant band can pull a mark far out, and the centre too.", "Densities of states are of both spins, and are converged to about 5%, except beside narrow peaks and in dips. Those at the Fermi level are averaged over about 0.1 eV, so beside a steep edge they take in its tail.", "The rest of the states lies in shells that aren't named, such as most elements' outer s, or in no orbital, as between the atoms. Most metals' empty p shells aren't projected on, so their neighbours' counts and shares take in part of that weight.", "The remaining notes are on the crystal's structure and ground state.", "r²SCAN can give a metal moments that are too large, or that the real one lacks, and can choose the wrong order."], "values": {"filled_shells": {"V 3d": {"electrons_per_atom": 3.9, "centre_eV": -2.7, "lower_mark_eV": -4.8, "upper_mark_eV": -0.5}, "Ni 3d": {"electrons_per_atom": 8.8, "centre_eV": -2.3, "lower_mark_eV": -4.2, "upper_mark_eV": -0.8}, "Al 3p": {"electrons_per_atom": 2.6, "centre_eV": -4.47, "lower_mark_eV": -7.0, "upper_mark_eV": -1.6}}, "states_at_the_fermi_level_per_eV_per_atom": 1.08, "mean_states_per_eV_per_atom_in_ranges_from_the_fermi_level": {"−1.5 to 0 eV": 1.66, "−0.3 to 0 eV": 0.96, "0 to 0.3 eV": 1.04, "0 to 1.5 eV": 0.73}, "shares_at_the_fermi_level_percent": {"Ni 3d": 89, "V 3d": 5, "Al 3p": 1, "the rest": 5}, "states_at_the_fermi_level_per_eV_per_atom_of_its_element": {"V 3d": 0.8, "Ni 3d": 1.1, "Al 3p": 0.19}}, "structure": {"cell": {"a": 4.953, "c": 6.997}, "sites": [["V", "1a", 0, 0, 0], ["Ni", "1b", 0, 0, 0.5], ["Ni", "1d", 0.5, 0.5, 0.5], ["Ni", "2e", 0, 0.5, 0.5], ["Ni", "2f", 0, 0.5, 0], ["Ni", "8r", 0.2489, 0.2489, 0.2523], ["Al", "1c", 0.5, 0.5, 0]], "relaxed_in": "r²SCAN", "starting_structure": "a calculated one from the Alexandria database"}, "ground_state": {"method": "r²SCAN", "program": "our DFT code", "energy_above_hull_meV_per_atom": 34, "magnetic_order": "ferrimagnetic"}, "notes_on_the_results": {"notes": ["Within 1.5 eV of the Fermi level the density of states, per eV and atom and averaged over about 0.1 eV, is highest (2.64) at −1.10 eV. Within 1.5 eV of the Fermi level it is lowest (0.35) at the upper end of that range."]}, "run_times": {"this_property": ["Our DFT code, r²SCAN single point with density of states (16 atoms, 245 k-points, 1,690-point k-mesh for the density of states, spin-polarised): 1.8 min on 16 vCPUs (Intel Xeon)."]}}